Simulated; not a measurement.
{"property": "core-level binding energies and their shifts (XPS)", "surface": "bare Mo(110)", "species": "SiMe2(NMe2)2 (bis(dimethylamino)dimethylsilane), after a reaction on the surface. It is split into C5H15N2Si (bonded to the surface's Mo) and CH3 (bonded to the surface's Mo). Within the adsorbate 1 Si–C bond opened.", "structure_from": "r²SCAN+rVV10 in our DFT code relaxed it, after a search with a learned potential. That search was for the whole adsorbate and met this product on the way, so other products may lie lower, and the barrier to it wasn't calculated. In that functional it lies at -2.21 eV from the clean slab and the free adsorbate.", "series": ["Core levels of the products of the adsorption of SiMe2(NMe2)2 on the close-packed faces of bare metals, changing the metal", "Core levels of the products of the adsorption of SiMe2(NMe2)2 on the metals, nitrides and oxides that meet in selective deposition, changing the surface"], "slab": "The slab was cut from the bulk crystal, with 4 atomic layers. The lowest 2 are held at the bulk's places. Here its cell has 64 Mo, Si, 6 C, 18 H and 2 N in all, on 1.12 nm², which makes 0.89 of the added species per nm².", "definition": "A binding energy is the energy that takes one electron out of that atom's core shell, with the other electrons relaxed and the nuclei held, as in the main line of an X-ray photoelectron spectrum (XPS). It counts from the Fermi level. For a shift from a gas, the clean face's work function is added. A shift is this line less the other, so that a positive one is a higher binding energy. Its initial-state part is the change in the depth of the shell's Kohn–Sham level without a hole, and its final-state part is the rest, which is negative where the hole is better screened. Satellites, multiplets and vibrations are left out.", "method": "Plane-wave PAW DFT in VASP 6.6.1, in r²SCAN, RPBE and PBEsol, all on that one structure, with a cutoff of 450 eV, real-space projectors, Gaussian smearing of 0.15 eV, a Γ-centred 3×3 mesh, and the Coulomb kernel cut off across the vacuum. The PAW files are Mo_sv, Si_GW, C, H and N_GW. Each energy is the difference of two self-consistent total energies, with and without the hole (ΔSCF). The hole is spherical and has no spin, and the rest of the core is frozen. The runs have no spin. The electron goes to the Fermi level. Our own classical correction, for a charge and its mirror image with the calculated dipole, takes out the repulsion of the hole's periodic images. Charges are Bader's, from critic2, and count the hole's own. They're only a rough guide to a shift, since a hole makes its atom's basin swell, and the border between two atoms of one element moves easily. So a species' gain of Bader electrons overstates what the hole draws from the slab, most of all where its atom is bonded to the surface. A bond here is a distance within about 0.4 Å of the sum of two covalent radii. For H that is 0.3 Å, so a line's fragment may be named without an H that bridges to the surface.", "scale": "The calculation gives only differences, so each functional is made to match one measured line of each element, which no shift depends on: Si 2p3/2 at 107.1 eV in SiH4 gas (our estimate from the 107.3 eV that Ozaki et al., 2016 give for Si 2p, which we take for the doublet's centre); N 1s at 405.52 eV in NH3 gas (as given by Jana and Herbert, 2023); C 1s at 290.84 eV in CH4 gas (as given by Wang and Chong, 2025); Mo 3d5/2 at 227.9 eV from the Fermi level in molybdenum (as given by the X-Ray Data Booklet).", "known_errors": "Our lab check was on faces of metals, clean and with atoms or small molecules. r²SCAN missed 19 measured shifts of the substrate's own top atoms by 0.07 eV on average, or 20% of their mean size (RPBE by 0.06 eV and PBEsol by 0.06 eV), and by 0.1 at most, and had the right sign in 15 of the 15 of 0.2 eV or more. It missed 34 binding energies by 0.20 eV on average, or 0.05% (RPBE by 0.26 eV and PBEsol by 0.27 eV), and by 0.7 at most. In a change of those from one species or surface to another it missed by 0.29 eV, or 23% of the changes' mean size. That met our own marks. It had no case like this one, with such a species on this sort of substrate, so these values' errors may be larger. On the molecules by which we chose the PAW files, r²SCAN's shifts differed on average from those of all-electron PySCF, whose whole core relaxes, by 0.18 eV for Si (7%; 6 molecules; 0.11 eV in the final-state part alone), 0.04 eV for N (1%; 8 molecules; 0.02 eV in the final-state part alone), 0.05 eV for C (1%; 10 molecules; 0.03 eV in the final-state part alone) and 0.17 eV for Mo (3%; 4 molecules; 0.04 eV in the final-state part alone). In tests on Al, Cu or Ru, a line moved by 0.02 eV on average and 0.07 at most with the holes twice as far apart, at the same coverage (6 holes, in PBEsol); by 0.01 eV on average and 0.02 at most with a finer k-mesh (6 holes, in PBEsol); by 0.04 eV on average and 0.14 at most with a cutoff of 600 eV and exact projectors (6 holes, in r²SCAN). At the top of a tall species the holes' distance moved one by 0.11 eV. No thicker slab of a metal was tested. No shift of a surface species from a free molecule was checked against measurements, and such a one also has the error of the face's vacuum level. The lines are for this coverage, and include the field of the species in the other cells. In three PBEsol tests outside metals, a quarter of the coverage moved a line by 0.14 to 0.37 eV, or 14 to 27% of the species' change to the vacuum level. A line also depends on its structure: bonds 0.02 Å shorter moved one molecule's Hf 4f by 0.22 eV.", "substrate": {"about": "Its own lines are of a hole in a supercell of 64 atoms of the bulk crystal, at the slab's calculated lattice. The scales' crystals have lattices of their own, so even a pure metal's line can differ a little from the one that sets its scale.", "binding_energy_eV": {"Mo 3d5/2": {"r²SCAN": 227.9, "RPBE": 227.9, "PBEsol": 227.9}}, "clean_face's_work_function_eV": {"r²SCAN": 4.63, "RPBE": 4.45, "PBEsol": 4.74}, "work_function_with_the_species_in_r²SCAN_eV": 3.45}, "lines": [{"line": "Si 2p3/2", "atom": "Si1", "which_is": "Si in C5H15N2Si, bonded to 2 N and C, and to 2 Mo of the surface", "atoms_like_it_with_itself": 1, "bond_lengths_ang": {"N": [1.74, 1.86], "C": [1.9], "surface Mo": [2.65, 2.73]}, "height_over_the_clean_face's_outermost_heavy_atom_ang": 2.5, "binding_energy_eV": {"r²SCAN": 100.31, "RPBE": 100.32, "PBEsol": 100.32}, "shifts": [{"from": "free SiMe2(NMe2)2's Si bonded to 2 N and 2 C", "eV": {"r²SCAN": -1.0, "RPBE": -1.09, "PBEsol": -0.84}, "initial-state_part_in_r²SCAN_eV": 1.64, "final-state_part_in_r²SCAN_eV": -2.64}], "in_r²SCAN": {"bader_charge_without_and_with_the_hole_e": [1.92, 1.46], "species'_gain_of_bader_electrons_with_the_hole": 0.84, "correction_for_the_hole's_images_already_included_eV": -0.02}}, {"line": "N 1s", "atom": "N2", "which_is": "N in C5H15N2Si, bonded to 2 C and Si, and to Mo of the surface", "atoms_like_it_with_itself": 1, "bond_lengths_ang": {"C": [1.46, 1.47], "Si": [1.86], "surface Mo": [2.29]}, "height_over_the_clean_face's_outermost_heavy_atom_ang": 2.3, "binding_energy_eV": {"r²SCAN": 399.11, "RPBE": 399.1, "PBEsol": 399.22}, "shifts": [{"from": "free SiMe2(NMe2)2's N bonded to 2 C and Si", "eV": {"r²SCAN": 0.08, "RPBE": -0.05, "PBEsol": 0.15}, "initial-state_part_in_r²SCAN_eV": 2.69, "final-state_part_in_r²SCAN_eV": -2.61}], "in_r²SCAN": {"bader_charge_without_and_with_the_hole_e": [-1.47, -1.32], "species'_gain_of_bader_electrons_with_the_hole": 0.58, "correction_for_the_hole's_images_already_included_eV": -0.02}}, {"line": "C 1s", "atom": "C3", "which_is": "C in CH3, bonded to 3 H, and to 3 Mo of the surface", "atoms_like_it_with_itself": 1, "bond_lengths_ang": {"H": [1.1, 1.14, 1.15], "surface Mo": [2.36, 2.36, 2.44]}, "height_over_the_clean_face's_outermost_heavy_atom_ang": 1.8, "binding_energy_eV": {"r²SCAN": 284.28, "RPBE": 284.32, "PBEsol": 284.39}, "shifts": [{"from": "free SiMe2(NMe2)2's C bonded to 3 H and Si", "eV": {"r²SCAN": -0.66, "RPBE": -0.78, "PBEsol": -0.5}, "initial-state_part_in_r²SCAN_eV": 2.61, "final-state_part_in_r²SCAN_eV": -3.27}], "in_r²SCAN": {"bader_charge_without_and_with_the_hole_e": [-0.58, -1.26], "species'_gain_of_bader_electrons_with_the_hole": 0.69, "correction_for_the_hole's_images_already_included_eV": 0.0}}, {"line": "N 1s", "atom": "N4", "which_is": "N in C5H15N2Si, bonded to 2 C and Si", "atoms_like_it_with_itself": 1, "bond_lengths_ang": {"C": [1.45, 1.45], "Si": [1.74]}, "height_over_the_clean_face's_outermost_heavy_atom_ang": 3.7, "doubt": "With a hole in every cell the work function is under 2 eV, so the species probably draws too many electrons. In one such test, putting the holes twice as far apart cut those by 30%, and the line by 0.11 eV.", "binding_energy_eV": {"r²SCAN": 398.5, "RPBE": 398.49, "PBEsol": 398.6}, "shifts": [{"from": "free SiMe2(NMe2)2's N bonded to 2 C and Si", "eV": {"r²SCAN": -0.52, "RPBE": -0.67, "PBEsol": -0.47}, "initial-state_part_in_r²SCAN_eV": 1.4, "final-state_part_in_r²SCAN_eV": -1.92}], "in_r²SCAN": {"bader_charge_without_and_with_the_hole_e": [-1.54, -1.31], "species'_gain_of_bader_electrons_with_the_hole": 0.6, "correction_for_the_hole's_images_already_included_eV": -0.1}}, {"line": "C 1s", "atom": "C5", "which_is": "C in C5H15N2Si, bonded to 3 H and N", "atoms_like_it_with_itself": 2, "bond_lengths_ang": {"H": [1.09, 1.1, 1.1], "N": [1.45]}, "height_over_the_clean_face's_outermost_heavy_atom_ang": 3.6, "binding_energy_eV": {"r²SCAN": 285.5, "RPBE": 285.47, "PBEsol": 285.41}, "shifts": [{"from": "free SiMe2(NMe2)2's C bonded to 3 H and N", "eV": {"r²SCAN": -0.91, "RPBE": -1.05, "PBEsol": -0.87}, "initial-state_part_in_r²SCAN_eV": 1.09, "final-state_part_in_r²SCAN_eV": -2.0}], "in_r²SCAN": {"bader_charge_without_and_with_the_hole_e": [0.34, -0.76], "species'_gain_of_bader_electrons_with_the_hole": 0.51, "range_of_the_like_atoms'_initial-state_shifts_from_this_one_eV": [0.0, 0.3], "correction_for_the_hole's_images_already_included_eV": -0.08}}, {"line": "C 1s", "atom": "C6", "which_is": "C in C5H15N2Si, bonded to 3 H and N", "atoms_like_it_with_itself": 2, "bond_lengths_ang": {"H": [1.09, 1.1, 1.1], "N": [1.47]}, "height_over_the_clean_face's_outermost_heavy_atom_ang": 3.0, "binding_energy_eV": {"r²SCAN": 285.76, "RPBE": 285.69, "PBEsol": 285.63}, "shifts": [{"from": "free SiMe2(NMe2)2's C bonded to 3 H and N", "eV": {"r²SCAN": -0.64, "RPBE": -0.83, "PBEsol": -0.64}, "initial-state_part_in_r²SCAN_eV": 1.78, "final-state_part_in_r²SCAN_eV": -2.42}], "in_r²SCAN": {"bader_charge_without_and_with_the_hole_e": [0.32, -0.8], "species'_gain_of_bader_electrons_with_the_hole": 0.54, "range_of_the_like_atoms'_initial-state_shifts_from_this_one_eV": [0.0, 0.08], "correction_for_the_hole's_images_already_included_eV": -0.02}}, {"line": "C 1s", "atom": "C7", "which_is": "C in C5H15N2Si, bonded to 3 H and Si", "atoms_like_it_with_itself": 1, "bond_lengths_ang": {"H": [1.09, 1.09, 1.1], "Si": [1.9]}, "height_over_the_clean_face's_outermost_heavy_atom_ang": 3.2, "binding_energy_eV": {"r²SCAN": 284.0, "RPBE": 284.0, "PBEsol": 284.0}, "shifts": [{"from": "free SiMe2(NMe2)2's C bonded to 3 H and Si", "eV": {"r²SCAN": -0.94, "RPBE": -1.1, "PBEsol": -0.89}, "initial-state_part_in_r²SCAN_eV": 1.36, "final-state_part_in_r²SCAN_eV": -2.3}], "in_r²SCAN": {"bader_charge_without_and_with_the_hole_e": [-0.66, -1.39], "species'_gain_of_bader_electrons_with_the_hole": 0.58, "correction_for_the_hole's_images_already_included_eV": -0.04}}, {"line": "Mo 3d5/2", "atom": "Mo8", "which_is": "surface Mo bonded to H and 10 Mo, and to C of the species", "atoms_like_it_with_itself": 2, "bond_lengths_ang": {"H": [2.02], "Mo": "2.65 to 3.16", "species C": [2.36]}, "height_over_the_clean_face's_outermost_heavy_atom_ang": 0.0, "binding_energy_eV": {"r²SCAN": 227.73, "RPBE": 227.72, "PBEsol": 227.72}, "shifts": [{"from": "the substrate's own line", "eV": {"r²SCAN": -0.16, "RPBE": -0.18, "PBEsol": -0.17}, "initial-state_part_in_r²SCAN_eV": -0.05, "final-state_part_in_r²SCAN_eV": -0.11}], "in_r²SCAN": {"bader_charge_without_and_with_the_hole_e": [0.12, -0.32], "correction_for_the_hole's_images_already_included_eV": 0.0}}, {"line": "Mo 3d5/2", "atom": "Mo9", "which_is": "surface Mo bonded to 10 Mo, and to C and Si of the species", "atoms_like_it_with_itself": 1, "bond_lengths_ang": {"Mo": "2.71 to 3.21", "species C": [2.36], "species Si": [2.65]}, "height_over_the_clean_face's_outermost_heavy_atom_ang": 0.2, "binding_energy_eV": {"r²SCAN": 227.77, "RPBE": 227.76, "PBEsol": 227.76}, "shifts": [{"from": "the substrate's own line", "eV": {"r²SCAN": -0.12, "RPBE": -0.13, "PBEsol": -0.14}, "initial-state_part_in_r²SCAN_eV": -0.08, "final-state_part_in_r²SCAN_eV": -0.04}], "in_r²SCAN": {"bader_charge_without_and_with_the_hole_e": [0.26, -0.23], "correction_for_the_hole's_images_already_included_eV": 0.0}}, {"line": "Mo 3d5/2", "atom": "Mo10", "which_is": "surface Mo bonded to 10 Mo, and to N and Si of the species", "atoms_like_it_with_itself": 1, "bond_lengths_ang": {"Mo": "2.71 to 3.17", "species N": [2.29], "species Si": [2.73]}, "height_over_the_clean_face's_outermost_heavy_atom_ang": 0.1, "binding_energy_eV": {"r²SCAN": 227.82, "RPBE": 227.81, "PBEsol": 227.81}, "shifts": [{"from": "the substrate's own line", "eV": {"r²SCAN": -0.07, "RPBE": -0.09, "PBEsol": -0.09}, "initial-state_part_in_r²SCAN_eV": 0.02, "final-state_part_in_r²SCAN_eV": -0.09}], "in_r²SCAN": {"bader_charge_without_and_with_the_hole_e": [0.22, -0.24], "correction_for_the_hole's_images_already_included_eV": 0.0}}], "agreement_of_the_functionals": {"shifts_whose_sign_they_agree_on": 8, "shifts_whose_sign_they_disagree_on": 0, "other_shifts_within_0.1_eV_of_zero_in_one_or_more": 2, "their_mean_span": "0.16 eV, or 30% of the shifts' mean size"}, "clean_face's_top_atoms'_binding_energies_in_r²SCAN_eV": ["Mo bonded to 10 Mo, 0.0 Å deep: 227.71", "Mo bonded to 14 Mo, 2.1 Å deep: 228.03"], "structure": {"about": "In Å, with z along the outward normal. The atoms with lines are numbered, and the rest of the species and the slab's nearest atoms follow.", "cell_ang": [[10.891, 0.0, 0.0], [-3.63, 10.268, 0.0], [0.0, 0.0, 23.0]], "atoms": ["Si1 0.00 0.00 0.00", "N2 1.77 -0.54 -0.12", "C3 -2.80 0.75 -0.67", "N4 -0.70 -0.96 1.27", "C5 -1.62 -2.07 1.12", "C6 2.83 0.26 0.50", "C7 0.12 1.74 0.75", "Mo8 -4.04 -0.18 -2.45", "Mo9 -1.33 -0.17 -2.28", "Mo10 1.37 -0.21 -2.35", "H -2.41 0.36 0.27", "H -2.83 1.87 -0.46", "H -3.91 0.47 -0.54", "H 0.63 2.46 0.09", "H 0.67 1.76 1.70", "H -0.88 2.13 0.94", "C 1.97 -1.94 0.26", "H 2.12 -2.05 1.34", "H 1.12 -2.56 -0.02", "H 2.90 -2.33 -0.21", "H 2.83 0.14 1.59", "H 2.71 1.32 0.25", "H 3.82 -0.07 0.13", "C -0.18 -0.90 2.62", "H -2.06 -2.07 0.12", "H -2.44 -2.00 1.85", "H -1.13 -3.04 1.27", "H 0.57 -0.11 2.72", "H 0.29 -1.85 2.92", "H -0.98 -0.70 3.35", "Mo -2.30 2.36 -2.44", "Mo 2.30 -2.80 -2.46", "Mo 0.47 2.37 -2.45", "Mo -3.17 1.08 -4.60", "Mo -6.76 -0.18 -2.50", "Mo -3.17 -2.74 -2.47", "Mo 0.44 -1.47 -4.58", "Mo -5.01 -1.50 -4.63", "Mo -0.45 1.08 -4.57", "Mo 2.26 1.09 -4.60", "Mo -0.49 -2.77 -2.49", "Mo -5.06 2.44 -2.48", "Mo -2.29 -1.47 -4.60", "Mo 3.18 2.39 -2.48", "Mo -5.90 1.08 -4.59", "Mo 3.16 -1.47 -4.59", "Mo -5.88 -2.76 -2.48"]}, "run_times": ["the ground state of a slab in VASP, in PBEsol and then RPBE and then r²SCAN (91 atoms): 4,393 s on 16 vCPUs (AMD EPYC).", "a core hole of a slab in VASP, in PBEsol and then RPBE and then r²SCAN, 10 runs (91 atoms): 2,287 to 4,281 s each on 16 vCPUs (AMD EPYC, Intel Xeon)."]}